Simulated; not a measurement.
{"formula": "Tl3Mg2ZnF9", "space_group": "P-3m1", "property": "refractive index and optical absorption", "method": {"name": "r²SCAN by independent particles, moved to HSE06's gap, without excitons, local fields, phonons or spin–orbit coupling", "program": "dft", "known_error": "In our tests on 54 crystals with direct gaps over 1.2 eV, it missed the refractive index measured below the gap by 3% on average, while Abbe numbers were about a quarter too high, and absorption near the edge was often only half the measured."}, "notes": ["The onsets share the error of HSE06's gap. In our tests on ten halides of Tl or Pb, HSE06 without spin–orbit coupling missed the measured gap by 0.3 eV on average, either way.", "In our tests on five halides of Tl or Pb, HSE06's gap with the coupling was 0.4 to 1.0 eV narrower than the measured one.", "The remaining notes are on the crystal's structure and ground state.", "Without spin–orbit coupling, the gap in r²SCAN of a halide of Tl or Pb is typically about 10% too narrow.", "With spin–orbit coupling a gap in r²SCAN is usually too narrow, so it needn't be nearer the real one than the gap without."], "caution": "Some of these results are doubtful; see the notes after them.", "values": {"refractive_index_at_long_wavelengths": 1.79, "electronic_permittivity": 3.19, "refractive_index_at_589_nm": 1.82, "birefringence_at_long_wavelengths": 0.0, "birefringence_at_589_nm": 0.0, "abbe_number": 34, "onset_of_direct_absorption_at_1_per_μm_eV": 5.28, "onset_above_band_gap_eV": 0.14, "onset_of_direct_absorption_at_10_per_μm_eV": 5.39, "direct_absorption_at_589_nm_per_μm": 0, "efficiency_of_an_ideal_solar_cell_0.5_μm_thick_by_direct_absorption_percent": 0.0}, "structure": {"cell": {"a": 5.788, "c": 7.091}, "sites": [["Tl", "1a", 0, 0, 0], ["Tl", "2d", "1/3", "2/3", 0.3365], ["Mg", "2d", "1/3", "2/3", 0.8371], ["Zn", "1b", 0, 0, 0.5], ["F", "3e", 0.5, 0, 0], ["F", "6i", 0.1684, 0.8316, 0.6692]], "relaxed_in": "r²SCAN", "starting_structure": "a calculated one from the Alexandria database"}, "ground_state": {"method": "r²SCAN", "program": "dft", "energy_above_hull_meV_per_atom": 1, "magnetic_order": "none"}, "notes_on_the_results": {"notes": ["Every transition is moved up by 0.70 eV, which makes the least direct gap 5.28 eV, as in HSE06. The band gap in HSE06 is 5.14 eV, and without phonons nothing is absorbed between the two.", "The transition across r²SCAN's least direct gap, at L, is allowed: its Kane energy 2|p|²/m is 4.44 eV, as a mean over polarisations (4.4 across c and 4.5 along c).", "Up to 12 eV, the mean ε₂, smoothed by 0.1 eV, has peaks of 3.9 at 6.9 eV, 3.5 at 8.1 eV and 7.5 at 9.2 eV.", "Spin–orbit coupling, which is left out, narrows the least direct gap by 0.19 eV, and may move the onsets by as much."]}, "run_times": {"this_property": ["HSE06 single point with band energies (15 atoms, 36 k-points, bands at 2 k-points): 18 s on 16 vCPUs (Intel Xeon).", "r²SCAN single point with independent-particle optics (15 atoms, 100 k-points, 112 bands, k·p interpolation between the k-points): 66 s on 4 vCPUs (Intel Xeon).", "r²SCAN single point with independent-particle optics (15 atoms, 100 k-points, 1 k-point for the optics, 29 empty bands): 22 s on 4 vCPUs (Intel Xeon).", "Together these used 11 vCPU-minutes."]}}